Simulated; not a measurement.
{"formula": "Mg8PdPt2", "space_group": "Immm", "property": "orbital make-up of the electronic states", "method": {"name": "r²SCAN, with Löwdin's projections of the states", "program": "our DFT code", "known_error": "In our tests on 61 crystals, our DFT code and VASP agreed within 0.05 eV on a centre and 1 point on a share nine times in ten, but another choice of orbitals often changes a share by 10 to 60% of itself, and typically moves a centre by 0.1 eV, or by 0.3 for an early metal's d and 0.7 for a metal's p."}, "notes": ["Our DFT code projects the states on free atoms' orbitals, made orthogonal by Löwdin's method, and our own script averages over energy, so counts and shares are approximate.", "A shell's centre is the mean energy of the middle 80% of its filled states, over all its element's atoms, and its marks are the means around their 10% and 90% points. Its count includes its share of the bonds, so a formally empty shell has one too.", "Energies are from the Fermi level, and states are counted down to −12 eV. A shell may have gaps between its marks, so its centre is a mean and needn't be a level. Weight in a distant band can pull a mark far out, and the centre too.", "Densities of states are of both spins, and are converged to about 5%, except beside narrow peaks and in dips. Those at the Fermi level are averaged over about 0.1 eV, so beside a steep edge they take in its tail.", "These states are calculated without spin–orbit coupling, which would split Pt 5d."], "caution": "Some of these results are doubtful; see the notes after them.", "structure": {"cell": {"a": 4.383, "b": 7.3, "c": 12.519}, "sites": [["Mg", "4g", 0, 0.3096, 0], ["Mg", "4i", 0, 0, 0.1451], ["Mg", "8l", 0, 0.2188, 0.3414], ["Pd", "2b", 0, 0.5, 0.5], ["Pt", "4j", 0.5, 0, 0.3081]], "relaxed_in": "r²SCAN", "starting_structure": "a calculated one from the Alexandria database"}, "values": {"filled_shells": {"Pd 4d": {"electrons_per_atom": 9.7, "centre_eV": -3.14, "lower_mark_eV": -3.9, "upper_mark_eV": -2.4}, "Pt 5d": {"electrons_per_atom": 9.5, "centre_eV": -3.41, "lower_mark_eV": -4.2, "upper_mark_eV": -2.5}}, "states_at_the_fermi_level_per_eV_per_atom": 0.3, "mean_states_per_eV_per_atom_in_ranges_from_the_fermi_level": {"−1.5 to 0 eV": 0.33, "−0.3 to 0 eV": 0.35, "0 to 0.3 eV": 0.32, "0 to 1.5 eV": 0.3}, "shares_at_the_fermi_level_percent": {"Pt 5d": 8, "Pd 4d": 3, "the rest": 89}, "states_at_the_fermi_level_per_eV_per_atom_of_its_element": {"Pd 4d": 0.11, "Pt 5d": 0.13}}, "ground_state": {"method": "r²SCAN", "program": "our DFT code", "energy_above_hull_meV_per_atom": 34, "magnetic_order": "none"}, "notes_on_the_results": {"notes": ["Within 1.5 eV of the Fermi level the density of states, per eV and atom and averaged over about 0.1 eV, is highest (0.39) at −0.55 eV. Within 1.5 eV of the Fermi level it is lowest (0.17) at the upper end of that range.", "The rest of the states lies in shells that aren't named, such as most elements' outer s, or in no orbital, as between the atoms. At the Fermi level it is so large that the named shells are a poor description. Most metals' empty p shells aren't projected on, so their neighbours' counts and shares take in part of that weight."]}, "run_times": {"this_property": ["Our DFT code, r²SCAN single point with density of states (11 atoms, 9×9×9 k-mesh, 16×16×16 k-mesh for the density of states): 63 s on 16 vCPUs (AMD EPYC)."]}}